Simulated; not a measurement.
{"formula": "BaZrF6", "space_group": "Cmme", "property": "dielectric response", "method": {"name": "r²SCAN perturbation theory, at 0 K", "program": "dft", "known_error": "In our tests against measurements, in r²SCAN, electronic permittivities under 5, in transition metals' compounds, were typically 10% off (4 crystals), and static ones under 20 were 4% off (85, mostly measured at room temperature)."}, "notes": ["The indices and the reflectance, at normal incidence, hold well below the gap and above the vibrations, and the polarisability is by Clausius and Mossotti's relation. A single permittivity is a mean over directions, and the single index and the reflectance follow from the mean electronic permittivity. The principal indices are listed lowest first, and the birefringence is their spread.", "Tensors have x along a and y in the plane of a and b, and a Born tensor is that of the atom at its site's listed position, with a row for each direction of the field. An element's sites are numbered in the structure's order.", "The listed frequencies are harmonic, at Γ and transverse, with each degenerate set given once, and a negative one is imaginary. Stability away from Γ wasn't calculated.", "The remaining notes are on the crystal's structure and ground state.", "A real form can lie above another if it is made at high pressure or temperature. DFT can also misrank two forms, as r²SCAN puts rutile above anatase, and hcp Co above bcc.", "The gap of a halide in r²SCAN is typically 25 to 35% too narrow, by our tests."], "caution": "Some of these results are doubtful; see the notes after them.", "structure": {"cell": {"a": 7.626, "b": 11.514, "c": 5.464}, "sites": [["Ba", "4g", 0, 0.25, 0.4377], ["Zr", "4a", 0.25, 0, 0], ["F", "8m", 0, 0.0658, 0.1586], ["F", "16o", 0.1924, 0.1265, 0.7518]], "relaxed_in": "r²SCAN", "starting_structure": "a measured one from the Crystallography Open Database"}, "values": {"static_permittivity": 10.5, "electronic_permittivity": 2.45, "ionic_permittivity": 8.03, "refractive_index": 1.57, "principal_refractive_indices": [1.553, 1.569, 1.573], "birefringence": 0.02, "reflectance_below_the_gap": 0.049, "electronic_polarisability_Å3_per_formula_unit": 9.33, "static_permittivity_tensor": [[13.8, 0, 0], [0, 8.78, 0], [0, 0, 8.9]], "electronic_permittivity_tensor": [[2.46, 0, 0], [0, 2.47, 0], [0, 0, 2.41]], "born_charges_e": [{"site": "Ba", "mean": 2.83, "tensor": [[2.55, 0, 0], [0, 3.07, 0], [0, 0, 2.87]]}, {"site": "Zr", "mean": 4.71, "tensor": [[4.94, 0, 0], [0, 4.7, 0], [0, 0, 4.5]]}, {"site": "F1", "mean": -1.24, "tensor": [[-1.79, 0, 0], [0, -1.02, -0.38], [0, -0.4, -0.93]]}, {"site": "F2", "mean": -1.26, "tensor": [[-0.98, 0.16, -0.21], [0.21, -1.43, 0.75], [-0.22, 0.75, -1.38]]}], "infrared_active_frequencies_cm-1": [87, 101, 119, 119, 143, 150, 178, 209, 225, 292, 294, 334, 363, 376, 449, 460, 463], "permittivity_that_each_adds": [1.16, 1.04, 1.16, 0.02, 0.55, 0.35, 2.36, 0.01, 0.01, 0.04, 0.01, 0.12, 0.14, 0.2, 0.03, 0.46, 0.38], "other_optical_frequencies_cm-1": [-10, 60, 91, 95, 107, 125, 151, 155, 172, 177, 193, 199, 215, 219, 219, 241, 276, 307, 341, 358, 379, 425, 433, 476, 484, 484, 551, 555], "highest_polar_longitudinal_frequency_cm-1": 594}, "ground_state": {"method": "r²SCAN", "program": "dft", "energy_above_hull_meV_per_atom": 9, "magnetic_order": "none"}, "notes_on_the_results": {"notes": ["Of the 8.03 that the ions add to the mean permittivity, 2.36 comes from the vibration at 178 cm⁻¹ (kinetic energy 57% F and 43% Zr), 1.16 from that at 119 cm⁻¹ (59% F and 37% Ba) and 1.16 from that at 87 cm⁻¹ (53% Ba, 31% F and 16% Zr).", "The lowest optical vibration's kinetic energy is 95% F, and the highest one's 100% F.", "The lowest frequency is too near zero to tell whether the crystal would distort, since for such a vibration a real one under 29 cm⁻¹ can't be told from an imaginary one.", "By site, the lowest vibration's kinetic energy is 79% F2 and 16% F1.", "The structure's symmetry forbids piezoelectricity.", "The remaining notes are on the crystal's structure and ground state.", "The crystal lies 9 meV per atom above another structure of this formula, a measured one (COD 2106543) in space group P2_1/c."]}, "run_times": {"this_property": ["r²SCAN DFPT Γ-point phonons, permittivity and Born charges with their ground state (16 atoms, 48 k-points, further k-points of its own for the field's response): 29 s on 16 vCPUs (AMD EPYC)."]}}